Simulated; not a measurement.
{"formula": "Hg3Tl2S2", "space_group": "Cmmm", "property": "relaxed structure and formation energy", "method": {"name": "r²SCAN+rVV10", "program": "our DFT code"}, "notes": ["A learned potential took the relaxation's first steps, and DFT finished it. No distortion of lower symmetry was looked for, except any that an order of spins or orbitals brings, so the crystal may be unstable against one.", "The values with spin–orbit coupling rest on a further run, with no atom moved. All the others leave it out. In our tests on six compounds, our DFT code and VASP differed by 0.01 eV per atom on average in the coupling's effect on the formation energy.", "The hull is built from a list of measured and predicted phases of these elements, in the same method. Most of those were relaxed by a learned potential and then loosely by DFT, which in a few left the potential's cell as it was.", "Without spin–orbit coupling, which lowers free atoms of Tl, Pb, Bi and Po, the cohesive energy is too high.", "A label such as Hg1 counts that element's sites, in the structure's order.", "The formation energy is relative to solid Hg, hcp Tl and orthorhombic S₈.", "Our list of phases has no other structure of this formula, so none was compared."], "caution": "Some of these results are doubtful; see the notes after them.", "structure": {"cell": {"a": 3.916, "b": 28.107, "c": 3.834}, "sites": [["Hg", "2a", 0, 0, 0], ["Hg", "4i", 0, 0.2066, 0], ["Tl", "4j", 0, 0.3732, 0.5], ["S", "4i", 0, 0.0823, 0]], "relaxed_in": "r²SCAN+rVV10", "before_relaxation": {"source": "a calculated one from the Alexandria database", "space_group": "Cmmm", "cell": {"a": 4.063, "b": 29.028, "c": 4.029}, "sites": [["Hg", "2a", 0, 0, 0], ["Hg", "4i", 0, 0.2045, 0], ["Tl", "4j", 0, 0.3794, 0.5], ["S", "4i", 0, 0.0807, 0]]}}, "values": {"formation_energy_eV_per_atom": -0.157, "energy_above_hull_meV_per_atom": 96, "cohesive_energy_eV_per_atom": 2.03, "band_gap_eV": 0.45, "gap_is_direct": false, "least_direct_gap_eV": 0.89, "density_g_per_cm3": 8.46, "volume_Å3_per_atom": 30.14, "magnetic_order": "none", "formation_energy_with_spin_orbit_eV_per_atom": -0.111, "band_gap_with_spin_orbit_eV": 0.36, "least_direct_gap_with_spin_orbit_eV": 0.82, "dimensions_of_bonding": 3, "is_polar": false, "nearest_neighbours_Å": {"Hg–S": 2.31, "Tl–S": 3.01, "Hg–Hg": 3.13}, "neighbours": {"Hg1": "2 S at 2.31 Å (180° apart)", "Hg2": "2 Hg at 3.13 Å (78° apart) and 4 Tl at 3.54 Å", "Tl": "4 S at 3.01 Å and 4 Hg at 3.54 Å", "S": "1 Hg at 2.31 Å and 4 Tl at 3.01 Å [SHgTl₄ square pyramid]"}, "shortest_distances_of_other_pairs_Å": {"Tl–Tl": 3.83}, "lowest_mixture_of_other_formulas": [{"formula": "Tl2Hg3S4", "space_group": "C2/c", "share_of_atoms": 0.429, "formation_energy_eV_per_atom": -0.31, "structure_is_from": "the Materials Project"}, {"formula": "Tl2S", "space_group": "P3", "share_of_atoms": 0.286, "formation_energy_eV_per_atom": -0.418, "structure_is_from": "the Materials Project"}, {"formula": "Hg", "share_of_atoms": 0.286}], "energy_above_that_mixture_meV_per_atom": 96}, "notes_on_the_results": {"notes": ["With a gap as narrow as this crystal's, r²SCAN+rVV10 can put the wrong valley lowest, as it does in Ge.", "Through its 4 S, Tl shares edges with 4 Tl, and corners with 4 Tl (Tl–S–Tl 131°). That count leaves out Hg.", "No moments survive from a start with parallel spins.", "The band gap is indirect, from a point near k = (0.12, 0, 0.2) to a point near k = (0.29, 0.03, 0.5). The least direct gap lies at a point near k = (0, 0, 0.32). Here k is in the reciprocal axes of the conventional cell.", "In r²SCAN+rVV10, a gap as narrow as this crystal's is often half the real one, or less."], "on_the_method": {"known_error": "On compounds with a large volume per atom in our tests, it missed measured formation enthalpies by 0.06 eV per atom and volumes by 1.7% on average. Its competing phases and elements may have used any of our builds. Put on one zero, their energies agreed within 0.13 meV per atom in nine of ten, but about one magnetic run in fifty ended in another state."}}, "run_times": {"relaxation_and_ground_state": ["The learned potential PET-MAD, first guess at the structure, which DFT may not use (7 atoms): 9 s on 4 vCPUs (Intel Xeon).", "Our DFT code, r²SCAN+rVV10 single point, 3 runs (7 atoms): from 9 s (56 k-points) to 20 s (240 k-points) on 4 vCPUs (Intel Xeon), summing to 46 s.", "Our DFT code, r²SCAN+rVV10 relaxation (7 atoms, 96 k-points, 8 steps): 34 s on 4 vCPUs (Intel Xeon).", "Our DFT code, r²SCAN+rVV10 relaxation (7 atoms, 192 k-points, 2 steps): 7 s on 16 vCPUs (Intel Xeon).", "Our DFT code, r²SCAN+rVV10 single point with band energies (7 atoms, 112 k-points, bands at 131 k-points): 17 s on 16 vCPUs (Intel Xeon).", "Our DFT code, r²SCAN+rVV10 single point with band energies, 3 runs (7 atoms, 112 k-points): from 13 s (bands at 10 k-points) to 17 s (bands at 44 k-points) on 4 vCPUs (Intel Xeon), summing to 44 s.", "Our DFT code, r²SCAN+rVV10+SOC single point with band energies (7 atoms, 56 k-points, bands at 15 k-points): 8 s on 16 vCPUs (Intel Xeon).", "Together these used 17 vCPU-minutes."]}}